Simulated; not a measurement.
{"series": "Ions by the loss of NCO from MMe3(NCO), in the gas", "what_changes": "the central atom, M", "about": "These values are gathered from the members' own records, and the series may have further members that aren't given here. A pair of members is compared in the methods that have both. The methods disagree on it if two put it in opposite orders, each by more than any stated margin, and it's otherwise too close to tell if one is within that margin. Signs are counted likewise. A percentage is null where the mean size is within the margin. Agreement between methods doesn't show that they're right.", "quantities": [{"quantity": "the threshold at 0 K of dissociative attachment, with the electron on what is lost, in eV", "methods_and_checks": ["A threshold is the least energy that an electron has to bring for the parts at rest, with no barrier or resonance calculated, and a negative one means that the step gives out energy. Single points in PySCF, in a triple-zeta basis with diffuse functions (quadruple zeta for CCSD(T)), on ωB97X-D3(BJ) structures, with a shared spin–orbit shift and, unless the value is vertical, zero-point energy. A member may never have been made. Each ion has the lowest form that any start reached. Other isomers weren't searched for, and may lie lower. Thresholds of attachment aren't checked against measurements."], "members": [{"member": "e⁻ + SiMe3(NCO) → SiMe3 + NCO⁻", "ωB97M-V": 1.94, "PBE0-D3(BJ)": 1.83, "r²SCAN-D4": 1.79, "B2GP-PLYP-D3(BJ)": 1.86, "CCSD(T)": 1.81}, {"member": "e⁻ + GeMe3(NCO) → GeMe3 + NCO⁻", "ωB97M-V": 1.04, "PBE0-D3(BJ)": 1.07, "r²SCAN-D4": 1.02, "B2GP-PLYP-D3(BJ)": 1.09, "CCSD(T)": 1.04}, {"member": "e⁻ + SnMe3(NCO) → SnMe3 + NCO⁻", "ωB97M-V": 0.7, "PBE0-D3(BJ)": 0.72, "r²SCAN-D4": 0.67, "B2GP-PLYP-D3(BJ)": 0.73, "CCSD(T)": 0.7}], "agreement": {"margin": 0.05, "all methods": {"on_each_member's_sign": {"agree": 3, "disagree": 0}, "on_each_pair's_order": {"agree": 3, "disagree": 0}}, "PBE0-D3(BJ) against ωB97M-V": {"on_each_member's_sign": {"agree": 3, "disagree": 0}, "on_each_pair's_order": {"agree": 3, "disagree": 0}, "mean_difference": -0.02, "mean_absolute_difference_as_percent_of_the_mean_size": 4.3, "mean_absolute_difference_in_changes_between_members_as_percent_of_their_mean_size": 11.3}, "r²SCAN-D4 against ωB97M-V": {"on_each_member's_sign": {"agree": 3, "disagree": 0}, "on_each_pair's_order": {"agree": 3, "disagree": 0}, "mean_difference": -0.0667, "mean_absolute_difference_as_percent_of_the_mean_size": 5.4, "mean_absolute_difference_in_changes_between_members_as_percent_of_their_mean_size": 10.5}, "B2GP-PLYP-D3(BJ) against ωB97M-V": {"on_each_member's_sign": {"agree": 3, "disagree": 0}, "on_each_pair's_order": {"agree": 3, "disagree": 0}, "mean_difference": 0.0, "mean_absolute_difference_as_percent_of_the_mean_size": 4.3, "mean_absolute_difference_in_changes_between_members_as_percent_of_their_mean_size": 10.5}, "CCSD(T) against ωB97M-V": {"on_each_member's_sign": {"agree": 3, "disagree": 0}, "on_each_pair's_order": {"agree": 3, "disagree": 0}, "mean_difference": -0.0433, "mean_absolute_difference_as_percent_of_the_mean_size": 3.5, "mean_absolute_difference_in_changes_between_members_as_percent_of_their_mean_size": 10.5}}}, {"quantity": "the threshold at 0 K of dissociative ionisation, in eV", "methods_and_checks": ["A threshold is the least energy that an electron has to bring for the parts at rest, with no barrier or resonance calculated, and a negative one means that the step gives out energy. Single points in PySCF, in a triple-zeta basis with diffuse functions (quadruple zeta for CCSD(T)), on ωB97X-D3(BJ) structures, with a shared spin–orbit shift and, unless the value is vertical, zero-point energy. A member may never have been made. Each ion has the lowest form that any start reached. Other isomers weren't searched for, and may lie lower. The check that follows covers only the members that are marked as within it. On 16 measured thresholds of dissociative ionisation (of halomethanes, three hydrides and three carbonyls), ωB97M-V is off by a mean of 0.25 eV (2.1%), which passes the limit of 3% that was set beforehand, as do its trends."], "members": [{"member": "e⁻ + SiMe3(NCO) → SiMe3⁺ + NCO + 2 e⁻", "ωB97M-V": 11.47, "PBE0-D3(BJ)": 11.48, "r²SCAN-D4": 11.44, "B2GP-PLYP-D3(BJ)": 11.62, "CCSD(T)": 11.65}, {"member": "e⁻ + GeMe3(NCO) → GeMe3⁺ + NCO + 2 e⁻", "ωB97M-V": 10.76, "PBE0-D3(BJ)": 10.74, "r²SCAN-D4": 10.73, "B2GP-PLYP-D3(BJ)": 10.94, "CCSD(T)": 10.95}, {"member": "e⁻ + SnMe3(NCO) → SnMe3⁺ + NCO + 2 e⁻", "ωB97M-V": 10.49, "PBE0-D3(BJ)": 10.43, "r²SCAN-D4": 10.42, "B2GP-PLYP-D3(BJ)": 10.62, "CCSD(T)": 10.64}], "agreement": {"margin": 0.05, "all methods": {"on_each_member's_sign": {"agree": 3, "disagree": 0}, "on_each_pair's_order": {"agree": 3, "disagree": 0}}, "PBE0-D3(BJ) against ωB97M-V": {"on_each_member's_sign": {"agree": 3, "disagree": 0}, "on_each_pair's_order": {"agree": 3, "disagree": 0}, "mean_difference": -0.0233, "mean_absolute_difference_as_percent_of_the_mean_size": 0.3, "mean_absolute_difference_in_changes_between_members_as_percent_of_their_mean_size": 7.1}, "r²SCAN-D4 against ωB97M-V": {"on_each_member's_sign": {"agree": 3, "disagree": 0}, "on_each_pair's_order": {"agree": 3, "disagree": 0}, "mean_difference": -0.0433, "mean_absolute_difference_as_percent_of_the_mean_size": 0.4, "mean_absolute_difference_in_changes_between_members_as_percent_of_their_mean_size": 4.1}, "B2GP-PLYP-D3(BJ) against ωB97M-V": {"on_each_member's_sign": {"agree": 3, "disagree": 0}, "on_each_pair's_order": {"agree": 3, "disagree": 0}, "mean_difference": 0.153, "mean_absolute_difference_as_percent_of_the_mean_size": 1.4, "mean_absolute_difference_in_changes_between_members_as_percent_of_their_mean_size": 5.1}, "CCSD(T) against ωB97M-V": {"on_each_member's_sign": {"agree": 3, "disagree": 0}, "on_each_pair's_order": {"agree": 3, "disagree": 0}, "mean_difference": 0.173, "mean_absolute_difference_as_percent_of_the_mean_size": 1.6, "mean_absolute_difference_in_changes_between_members_as_percent_of_their_mean_size": 4.1}}}, {"quantity": "the threshold at 0 K of dissociative attachment, with the electron on what remains, in eV", "methods_and_checks": ["A threshold is the least energy that an electron has to bring for the parts at rest, with no barrier or resonance calculated, and a negative one means that the step gives out energy. Single points in PySCF, in a triple-zeta basis with diffuse functions (quadruple zeta for CCSD(T)), on ωB97X-D3(BJ) structures, with a shared spin–orbit shift and, unless the value is vertical, zero-point energy. A member may never have been made. Each ion has the lowest form that any start reached. Other isomers weren't searched for, and may lie lower. Thresholds of attachment aren't checked against measurements."], "members": [{"member": "e⁻ + SiMe3(NCO) → SiMe3⁻ + NCO", "ωB97M-V": 4.5, "PBE0-D3(BJ)": 4.52, "r²SCAN-D4": 4.46, "B2GP-PLYP-D3(BJ)": 4.69, "CCSD(T)": 4.47}, {"member": "e⁻ + GeMe3(NCO) → GeMe3⁻ + NCO", "ωB97M-V": 3.3, "PBE0-D3(BJ)": 3.38, "r²SCAN-D4": 3.24, "B2GP-PLYP-D3(BJ)": 3.53, "CCSD(T)": 3.36}, {"member": "e⁻ + SnMe3(NCO) → SnMe3⁻ + NCO", "ωB97M-V": 2.62, "PBE0-D3(BJ)": 2.66, "r²SCAN-D4": 2.51, "B2GP-PLYP-D3(BJ)": 2.76, "CCSD(T)": 2.65}], "agreement": {"margin": 0.05, "all methods": {"on_each_member's_sign": {"agree": 3, "disagree": 0}, "on_each_pair's_order": {"agree": 3, "disagree": 0}}, "PBE0-D3(BJ) against ωB97M-V": {"on_each_member's_sign": {"agree": 3, "disagree": 0}, "on_each_pair's_order": {"agree": 3, "disagree": 0}, "mean_difference": 0.0467, "mean_absolute_difference_as_percent_of_the_mean_size": 1.3, "mean_absolute_difference_in_changes_between_members_as_percent_of_their_mean_size": 3.2}, "r²SCAN-D4 against ωB97M-V": {"on_each_member's_sign": {"agree": 3, "disagree": 0}, "on_each_pair's_order": {"agree": 3, "disagree": 0}, "mean_difference": -0.07, "mean_absolute_difference_as_percent_of_the_mean_size": 2.0, "mean_absolute_difference_in_changes_between_members_as_percent_of_their_mean_size": 3.7}, "B2GP-PLYP-D3(BJ) against ωB97M-V": {"on_each_member's_sign": {"agree": 3, "disagree": 0}, "on_each_pair's_order": {"agree": 3, "disagree": 0}, "mean_difference": 0.187, "mean_absolute_difference_as_percent_of_the_mean_size": 5.4, "mean_absolute_difference_in_changes_between_members_as_percent_of_their_mean_size": 4.8}, "CCSD(T) against ωB97M-V": {"on_each_member's_sign": {"agree": 3, "disagree": 0}, "on_each_pair's_order": {"agree": 3, "disagree": 0}, "mean_difference": 0.02, "mean_absolute_difference_as_percent_of_the_mean_size": 1.2, "mean_absolute_difference_in_changes_between_members_as_percent_of_their_mean_size": 4.8}}}]}